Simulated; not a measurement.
{"formula": "NiCoCrO4", "space_group": "P4_1", "property": "refractive index and optical absorption", "method": {"name": "r²SCAN+U by independent particles, moved to HSE06's gap, without excitons, local fields, phonons or spin–orbit coupling", "program": "dft", "known_error": "In our test on pyrite, in which so large a shift was set by d levels, this method put the edge of absorption over 1 eV too high."}, "notes": ["In a magnet one shift for all transitions is crude, and those within an ion's own shell, which colour many such crystals, are missing.", "The onsets share the error of HSE06's gap. In our tests on 44 magnetic insulators of 3d metals, HSE06 missed the measured gap, mostly an edge of absorption, by 0.7 eV on average, and was usually too wide.", "Coordinates of k are in the reciprocal axes of the conventional cell.", "The remaining notes are on the crystal's structure and ground state.", "In our tests on oxides, the gap in r²SCAN with a U missed measured ones by 0.5 eV on average, and was about as often too wide as too narrow.", "r²SCAN+U can choose the wrong magnetic order, or give one to a crystal that really has none.", "With a U, an order of the d orbitals can distort a crystal far more than it really does."], "caution": "Some of these results are doubtful; see the notes after them.", "values": {"refractive_index_at_long_wavelengths": 2.26, "electronic_permittivity": 5.12, "refractive_index_at_589_nm": 2.36, "refractive_index_at_589_nm_by_polarisation": {"across c": 2.35, "along c": 2.37}, "birefringence_at_long_wavelengths": 0.014, "birefringence_at_589_nm": 0.017, "abbe_number": 16, "onset_of_direct_absorption_at_1_per_μm_eV": 3.28, "onset_above_band_gap_eV": 0.12, "onset_of_direct_absorption_at_10_per_μm_eV": 3.67, "direct_absorption_at_589_nm_per_μm": 0, "efficiency_of_an_ideal_solar_cell_0.5_μm_thick_by_direct_absorption_percent": 2.3}, "structure": {"cell": {"a": 5.745, "c": 8.327}, "sites": [["Ni", "4a", 0.24, 0.2597, 0], ["Co", "4a", 0.0114, 0.7558, 0.1215], ["Cr", "4a", 0.2423, 0.5113, 0.3799], ["O", "4a", 0.0129, 0.2541, 0.3889], ["O", "4a", 0.0196, 0.7726, 0.3504], ["O", "4a", 0.2332, 0.4771, 0.6175], ["O", "4a", 0.2586, 0.5288, 0.1434]], "relaxed_in": "r²SCAN+U (U = 2.4 eV on Ni, 2.3 eV on Co and 1 eV on Cr)", "starting_structure": "a calculated one from the Open Quantum Materials Database"}, "ground_state": {"method": "r²SCAN+U", "program": "dft", "energy_above_hull_meV_per_atom": 49, "magnetic_order": "ferrimagnetic"}, "notes_on_the_results": {"notes": ["The shift to HSE06's gap, of 1.31 eV, is probably set by d or f levels. It would then be false for the other transitions, and this spectrum far from the real one.", "Every transition is moved up by 1.31 eV, which makes the least direct gap 3.23 eV, as in HSE06. The band gap in HSE06 is 3.17 eV, and without phonons nothing is absorbed between the two.", "The transition across r²SCAN+U's least direct gap, at a point near k = (0.5, 0.43, 0), is weak: its Kane energy 2|p|²/m is 0.05 eV, as a mean over polarisations (0.06 across c and 0.03 along c). That is summed over the 2 transitions within about 0.03 eV of the lowest. The first transition at that point whose mean Kane energy is 1 eV or more lies 2.34 eV higher.", "Some polarisation reaches 1 per μm at 3.27 eV, and at 3.36 eV all of them do, a spread of 0.09 eV. By axis, it is first reached at 3.27 eV across c and 3.36 eV along c.", "Up to 10 eV, the mean ε₂, smoothed by 0.1 eV, has peaks of 2.5 at 4.0 eV, 4.6 at 5.1 eV, 6.1 at 6.5 eV and 6.1 at 7.6 eV.", "Sunlight (AM1.5G) offers 1.1 mA/cm² above the band gap of 3.17 eV, of which a film 500 nm thick on a mirror, with no reflection at its front, absorbs 0.9 by direct transitions. With only the radiative loss of a perfect absorber with that gap, a film's efficiency would be 2.3%.", "If this gap lies between the filled and the empty d levels of Co, HSE06 may overstate it, since in pyrite it sets such levels over 1 eV farther apart than GW does (Zhang and Jiang, 2021, Front. Chem. 9, 747972). The onsets would then be too high, and the index too low.", "The remaining notes are on the crystal's structure and ground state.", "The crystal's relaxation began in space group P4_122 with 28 atoms in the primitive cell, and didn't keep that symmetry."]}, "run_times": {"this_property": ["HSE06 single point with band energies (28 atoms, 32 k-points, bands at 2 k-points, spin-polarised): 99 s on 16 vCPUs (AMD EPYC).", "r²SCAN+U single point with independent-particle optics (28 atoms, 150 k-points, 75-point k-mesh for the optics, 276 bands, k·p interpolation between the k-points, spin-polarised): 64 s on 16 vCPUs (AMD EPYC).", "r²SCAN+U single point with independent-particle optics (28 atoms, 150 k-points, 1 k-point for the optics, 97 empty bands, spin-polarised): 12 min on 16 vCPUs (Intel Xeon).", "Together these used 3.8 vCPU-hours."]}}